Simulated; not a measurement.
{"formula": "YbPd2Sn", "space_group": "Fm-3m", "property": "Bader charges", "method": {"name": "r²SCAN, with Bader's analysis of the density", "program": "our DFT code", "known_error": "In our tests on over 100 crystals, our DFT code's and VASP's mean charges of an element differed by 0.01 e in the median, and by about 0.3 e at most, in perchlorates, where our DFT code's match a calculation with all the electrons."}, "notes": ["A Bader charge is not an oxidation state: in a salt it's usually smaller, and in an alloy it also counts how the atoms share the space.", "Our own script averages the atoms' charges, and gives any maximum of the density on a bond between two like atoms of a non-metal or metalloid to those atoms.", "Electrons between the atoms, as in an electride, count as an atom's unless the density has a maximum there.", "The values leave out spin–orbit coupling.", "The remaining notes are on the crystal's structure and ground state.", "A real form can lie above another if it is made at high pressure or temperature. DFT can also misrank two forms, as r²SCAN puts rutile above anatase, and hcp Co above bcc.", "r²SCAN binds trivalent Yb too weakly, by about 0.6 eV for each Yb atom beyond its usual error, and divalent YbCl₂ by 0.4, in our tests against measurement. It also puts Yb's filled 4f levels too high, which narrows the gap of a compound of divalent Yb or closes it.", "r²SCAN can give a metal moments that are too large, or that the real one lacks, and can choose the wrong order."], "caution": "The crystal's structure or ground state is in some doubt; see the notes after the results.", "values": {"mean_charges_e": {"Yb": 1.47, "Pd": -0.79, "Sn": 0.12}, "mean_basin_volumes_Å3": {"Yb": 14.2, "Pd": 20.4, "Sn": 20.8}}, "structure": {"cell": {"a": 6.716}, "sites": [["Yb", "4a", 0, 0, 0], ["Pd", "8c", 0.25, 0.25, 0.25], ["Sn", "4b", 0.5, 0.5, 0.5]], "relaxed_in": "r²SCAN", "starting_structure": "a measured one from the Crystallography Open Database"}, "ground_state": {"method": "r²SCAN", "program": "our DFT code", "energy_above_hull_meV_per_atom": 17, "magnetic_order": "ferromagnetic", "kind_of_order_is_decided_in_this_method": false}, "notes_on_the_results": {"notes": ["The remaining notes are on the crystal's structure and ground state.", "Its volume ends 8% larger than in the measured structure from which it began, which is beyond the usual error.", "The crystal lies 17 meV per atom above another structure of this formula, one built by analogy with a form of HoPd₂Sn, in space group P6_3/mmc.", "The magnetic order is undecided, since the lowest states are too close to rank with confidence."]}, "run_times": {"this_property": ["Our DFT code, r²SCAN single point with Bader charges (4 atoms, 14×14×14 k-mesh, spin-polarised): 64 s on 4 vCPUs (AMD EPYC)."]}}